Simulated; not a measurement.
{"formula": "Tl2WBr6", "space_group": "I4/m", "property": "magnetic ground state among collinear orders", "method": {"name": "r²SCAN+U+rVV10 (U = 3 eV on W)", "program": "dft", "known_error": "On oxides and halides with a U in our tests, it told rightly whether a magnet has a net moment or is an antiferromagnet in 158 of 184, missed measured ordered moments by 0.3 μB on average, and gave an order to 10 of 11 that really have none. Its competing phases and elements may have used any of our builds. Put on one zero, their energies agreed within 0.13 meV per atom in nine of ten, but about one magnetic run in fifty ended in another state."}, "notes": ["The moments are spins alone, and a site's is that within a sphere whose radius is about 0.4 of its atom's shortest bond. That holds only a third to three quarters of a 4d or 5d ion's spin.", "The values with spin–orbit coupling rest on a further run, with no atom moved and the spins started along c. All the others leave it out.", "The magnetic orders were compared without spin–orbit coupling, which is strong on W, and can change which is lowest."], "caution": "Some of these results are doubtful; see the notes after them.", "values": {"magnetic_order": "antiferromagnetic", "kind_of_order_is_decided_in_this_method": true, "net_moment_μB_per_formula_unit": 0.0, "site_moments_μB": {"W": [1.39, -1.39]}, "with_spin_orbit": {"sizes_of_spin_moments_μB": {"W": 1.35}}, "without_it_on_the_same_k_points": {"sizes_of_spin_moments_μB": {"W": 1.39}}, "list_of_orders": [{"order": "the ground state's order (spins opposed in all of the W–W pairs at 7.02 Å and half at 7.45 Å)", "energy_meV_per_magnetic_atom": -4.0}, {"order": "spins opposed in none of the W–W pairs at 7.02 Å and all at 7.45 Å", "energy_meV_per_magnetic_atom": -3.6}, {"order": "spins opposed in half of the W–W pairs at 7.02 Å and half at 7.45 Å", "energy_meV_per_magnetic_atom": -3.0}, {"order": "parallel spins", "energy_meV_per_magnetic_atom": 0}]}, "structure": {"cell": {"a": 7.025, "c": 11.092}, "sites": [["Tl", "4d", 0, 0.5, 0.25], ["W", "2a", 0, 0, 0], ["Br", "4e", 0, 0, 0.2341], ["Br", "8h", 0.1999, 0.2994, 0]], "relaxed_in": "r²SCAN+U+rVV10 (U = 3 eV on W)", "starting_structure": "a calculated one, made by putting other elements into a structure from the Materials Project or the Crystallography Open Database and relaxing it with the learned potential PET-OMat"}, "ground_state": {"method": "r²SCAN+U+rVV10", "program": "dft", "energy_above_hull_meV_per_atom": 0}, "notes_on_the_results": {"notes": ["By their coarse meshes of k-points, the list's energies can be several meV off.", "Spins are opposed in all of the W–W pairs at 7.02 Å and in half at 7.45 Å. The spins form alternating (110) layers, 5.0 Å apart. With its spins parallel, the net moment is 2.00 μB per formula unit, which counts the spin outside the spheres too.", "This is the lowest state found from five collinear starts. The list's distances and energies, per W, are from rougher runs with fewer k-points, on the structure relaxed from parallel spins. With the full k-points, and relaxed only where that promised a gain, this state lies 4.0 meV per W below parallel spins. Relaxing this order promised next to no gain, so its structure is the one to which the parallel start relaxed. The list leaves out the state without moments, which lies at +1756.", "The electrons with a U may settle in several states, and this is the lowest that a search found in this cell.", "The gap in r²SCAN+U+rVV10 may be too narrow, but a U on Mo or W can also open a gap in a crystal that is really a metal."]}}